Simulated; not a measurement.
{"formula": "Ba", "space_group": "Im-3m", "property": "sound speeds, the Debye temperature, and rough estimates of the thermal conductivity", "method": {"name": "Christoffel's equation for sound, starting from the crystal as relaxed in r²SCAN", "program": "VASP 6.6.1", "run_in": "r²SCAN", "by_quantity": ["Debye temperature, longitudinal speed of sound, transverse speed of sound: r²SCAN, from the elastic constants"], "in_general": "The elastic constants, from strained cells in the ground state's own method, give the speeds and the Debye temperature. Cahill's model gives the conductivity of a glass, and Slack's formula a rough one for the crystal, with no scattering calculated and the anharmonicity guessed from Poisson's ratio. In our test on 51 measured crystals, with r²SCAN's elastic constants, Slack's was typically off by a factor of 2.6, either way. The ground state's own program gives the stresses. Our own scripts fit the elastic constants to them, and apply the published formulas."}, "structure": {"cell": {"a": 5.071}, "sites": [["Ba", "2a", 0, 0, 0]], "relaxed_in": "r²SCAN", "starting_structure": "a measured one from the Crystallography Open Database"}, "values": {"longitudinal_sound_speed_of_a_polycrystal_in_km/s": 2.16, "shear_sound_speed_of_a_polycrystal_in_km/s": 1.3, "Debye_mean_of_the_sound_speeds_in_km/s": 1.4, "highest_sound_speed_in_any_direction_in_km/s": 2.42, "lowest_sound_speed_in_any_direction_in_km/s": 0.94, "acoustic_impedance_of_a_polycrystal_in_MRayl": 7.6, "Debye_temperature_from_the_elastic_constants_in_K": 103, "least_lattice_thermal_conductivity_at_300_K_by_Cahill's_model_in_W/(m_K)": 0.16, "lattice_thermal_conductivity_at_300_K_by_Slack's_formula_in_W/(m_K)": null}, "notes_on_the_results": {"notes": ["Sound, from the elastic constants by VASP's r²SCAN: in a polycrystal 2.16 km/s lengthwise and 1.30 in shear, from a bulk modulus of 8.5 GPa, a shear modulus of 5.9 GPa and a density of 3.50 g/cm³. Its acoustic impedance is 7.6 MRayl.", "The three waves' speeds in km/s are 1.90, 1.61 and 1.61 along a. Over all directions they range from 0.94 to 2.42.", "Debye temperature: 103 K, from a mean speed of 1.40 km/s, which is over the single crystal's directions and weights the slowest waves most.", "Cahill's model gives 0.16 W/(m K) at 300 K for the conductivity that its lattice would have as a glass, which is roughly the least that it could have.", "In r²SCAN it is a metal, whose electrons carry and scatter heat, so Slack's estimate is left out."]}, "run_times": {"this_calculation": ["The learned potential PET-OMat, finite-difference Hessian to precondition DFT's relaxation, 2 runs (1 atom): 1 s each on 4 vCPUs (AMD EPYC).", "VASP, r²SCAN relaxation in a fixed cell for the elastic constants, 2 runs (1 atom, 19×19×19 k-mesh, 1 step): 88 s to 2.2 min each on 16 vCPUs (AMD EPYC).", "Together these used 59 vCPU-minutes."]}}